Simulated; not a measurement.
{"formula": "Ag3Ni3PdO8", "space_group": "C2/m", "property": "band gap", "method": {"name": "HSE06, without phonons or spin–orbit coupling", "program": "dft", "known_error": "In our tests on 44 magnetic insulators of 3d metals, HSE06 missed the measured gap, mostly an edge of absorption, by 0.7 eV on average, and was usually too wide."}, "notes": ["The least direct gap is taken within one spin.", "HSE06's band edges were sought on its k-mesh, at points where the ground state's bands lie at or near their edges, and where its own levels pointed to a narrower gap. So a place that symmetry doesn't fix is usually taken from those bands, and is only rough.", "HSE06 can hold up moments and open a false gap in a compound that is really a metal, as many with one d electron or a mixed valence are.", "Coordinates of k are in the reciprocal axes of the conventional cell.", "The remaining notes are on the crystal's structure and ground state.", "r²SCAN+U can choose the wrong magnetic order, or give one to a crystal that really has none."], "caution": "The crystal's structure or ground state is in some doubt; see the notes after the results.", "values": {"band_gap_eV": 0.64, "gap_type": "indirect", "valence_top_at": "Γ", "conduction_bottom_at": "near k = (0.07, 0.47, 0)", "least_direct_gap_eV": 1.08, "least_direct_gap_at": "near k = (0, 0.37, 0)", "sizes_of_the_largest_moments_within_atomic_spheres_μB": {"Ni": 0.97, "O": 0.13}}, "structure": {"cell": {"a": 10.426, "b": 5.776, "c": 7.438, "beta": 124.23}, "sites": [["Ag", "2a", 0, 0, 0], ["Ag", "4e", 0.25, 0.25, 0], ["Ni", "2c", 0, 0, 0.5], ["Ni", "4f", 0.25, 0.25, 0.5], ["Pd", "2d", 0, 0.5, 0.5], ["O", "4i", 0.1106, 0, 0.3386], ["O", "4i", 0.3924, 0, 0.652], ["O", "8j", 0.1454, 0.2417, 0.6701]], "relaxed_in": "r²SCAN+U (U = 2.4 eV on Ni)", "starting_structure": "a calculated one from the Alexandria database"}, "ground_state": {"method": "r²SCAN+U", "program": "dft", "energy_above_hull_meV_per_atom": 36, "band_gap_eV": 0.0, "magnetic_order": "ferrimagnetic", "kind_of_order_is_decided_in_this_method": false}, "notes_on_the_results": {"notes": ["Both edges belong to the minority spin.", "The structure was relaxed as a metal's, since r²SCAN+U leaves it no gap.", "The remaining notes are on the crystal's structure and ground state.", "The magnetic order is undecided, since the lowest states are too close to rank with confidence.", "The crystal comes out as a metal with its U, which suits insulators: a U favours moments, and an order of charges or orbitals that would open a gap can be missed."]}, "run_times": {"this_property": ["HSE06 single point with band energies, 5 runs (15 atoms, 100 k-points, spin-polarised): from 91 s to 1.8 min (both of those: bands at 8 k-points) on 16 vCPUs (AMD EPYC), summing to 8.5 min.", "PBEsol+U single point, 2 runs (15 atoms, 16 k-points, spin-polarised): 8 s each on 4 vCPUs (AMD EPYC).", "PBEsol+U search for the lowest filling of the orbitals (15 atoms, 16 k-points, spin-polarised, light settings): 8 s on 4 vCPUs (AMD EPYC).", "Together these used 2.3 vCPU-hours."]}}